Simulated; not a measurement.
{"property": "capture of carriers at a defect's level", "host": "zinc-blende GaAs", "formula": "GaAs", "space_group": "F-43m", "defect": "Ga on a site of As next to N on a site of As", "symbol": "Ga_As–N_As", "level": "(0/-1)", "series": ["Capture at the levels of Ga_As–N_As in zinc-blende GaAs", "Capture at the (0/-1) level of Ga_As in zinc-blende GaAs, alone and with a neighbouring defect", "Capture at the (0/-1) level of N_As in zinc-blende GaAs, alone and with a neighbouring defect"], "method": "Every value is calculated by DFT, and not measured, in our plane-wave PAW DFT code. Each is under its method's name: the screened hybrid HSE06; DD-r²SCAN, which is r²SCAN with a share of 1/ε∞ = 0.086 of unscreened exact exchange; the middle-range hybrid HISS; or plain r²SCAN, whose gap is too narrow. The cell has 216 sites, on r²SCAN's lattice, with one mean-value k-point and smooth cutoffs centred on 480 eV (HSE06 and HISS) and 510 eV (DD-r²SCAN and r²SCAN). The defect's runs and the band edges take large frozen cores for As. Each charge's start came from a search of many sites, shapes and spins in r²SCAN and HSE06, on an earlier build. HSE06 relaxed those starts. To find two states that a downhill path joins, one charge's structure is then given the other charge and relaxed. Each method relaxed both states at those spins, and followed each along the line through the minima, with closed shells kept unpolarised. Lower electronic states were searched for at both minima's structures, and not at the other points. The points take a looser SCF tolerance than the default, which moved a test's energy by under 0.2 meV. Where the carrier leaves its orbital on the defect, the difference of the two curves is extended as a straight line. Levels have Kumagai and Oba's correction (Phys. Rev. B 89, 195205), and count from that method's own band edges. The ions beyond the cell are added, as a second vibration that a point charge displaces, to the relaxation energies, Huang–Rhys factors, light, barriers and cross-sections. Cross-sections follow Alkauskas, Yan and Van de Walle (Phys. Rev. B 90, 075202), on each method's anharmonic curves. All take HSE06's electron–phonon coupling with the bands within 26 meV of the edge, uncorrected for the cell's charge, and a point charge's Sommerfeld factor at HSE06's harmonic mean mass. That analysis is by our own code. There is no spin–orbit coupling, dispersion term, vibrational entropy or narrowing of the gap by vibrations.", "lab_check": {"result": "This kind missed most of the marks that were set before it was compared with measurements. Only its levels passed. The figures are HSE06's, mostly for Si, Ge and GaN, and no gate oxide or silicon nitride was checked.", "levels": "Passed in HSE06 and DD-r²SCAN, and missed in the other two. 55 of 57 were found, and missed by 0.13 eV on average (10% of the gap), and by up to 0.67. DD-r²SCAN's missed by 0.13, HISS's by 0.18 and r²SCAN's by 0.28. Differences within a host missed by 0.14 eV, which is 90% of their mean size, though those over 0.2 eV had the right sign in 93% of pairs. The only three in oxides (Ga₂O₃ and ZnO) were all about 0.4 eV too shallow (34 to 71% of their depth). HSE06's gaps of GaN and AlN are 8% too narrow, and the other hybrids' 5 to 16% too wide. Oxides' gaps may be further off.", "relaxation_energies": "Missed. 20 were too large by 0.17 eV on average (53% of the measured mean), as an offset and not a factor, and the other hybrids' were larger still. In GaN about 0.07 eV of that comes from how the measured ones are defined. Changes within a host were good to 28%, and those over 0.1 eV had the right sign in 96% of pairs. Ten phonon energies were 37% too low, largely as they leave out the ions beyond the cell.", "light": "Missed. All 16 energies were too low, by 0.45 eV on average (17%; DD-r²SCAN's missed by 12% and HISS's by 11%) and by up to 1.3 in ZnO, though changes over 0.2 eV within a host all had the right sign. Ten widths in GaN were within 11% on average, but their order was unreliable.", "cross_sections": "Missed badly. 30 of 44 got a value. The 16 that release under three times their relaxation energy were off by a median factor of 10, and by up to 10⁵. The other 14 were off by a median factor of about 6,000, and by up to 10¹⁰ or more, nearly all too low, as were all 7 at attractive centres.", "barriers": "Missed. The cross-sections' own had a value for only 11, which missed by 0.02 eV on average, or as much as their size. Of the 16 classical barriers on the curves, 8 were under 0.1 eV, and the rest were 0.12 to 2.3 eV. So a high barrier or a small cross-section here doesn't show that the real capture is slow."}, "known_error": "A random sample, of 69 levels of 25 defects, was repeated in HSE06 in a cell about twice as large, at one k-point. In gaps over 2 eV the levels moved by 0.3% of the gap on average, the relaxation energies by 1.5% of their mean and the barriers by 5% of theirs. In narrower gaps those were 1.3%, 7% and 27%, the last mostly in a few cases. Cross-sections typically moved under twofold, but at worst by over 10⁵ (in Ge). By the later, fuller set of those repeats, about one in nine distances between the minima, and one in seven Huang–Rhys factors, moved by 10% or more. Searching 26 crossings in all coordinates changed their barriers by about 20% of their mean, and lowered 5 by over 0.1 eV. In a small cell, VASP's HSE06 repeated 172 sums of the two relaxation energies to 0.3% of their mean in the wider gaps, and to 0.5% in the narrower. In one more it ended in another electronic state, and was 55% higher. A barrier that rests on an extended curve is rough. Searching 61 defects again, with three times the random moves, found a lower state at 7 of their 183 stable charges (4%).", "definitions": "Q is the mass-weighted distance along the straight line from the higher charge's minimum (x = 0) to the lower's (x = 1). A charge's relaxation energy is its energy at the other's structure above its own minimum. Its phonon energy is from the cell's curvature along Q about that minimum, and its Huang–Rhys factor counts the phonons in its relaxation. A barrier on the curves is the least classical energy at which the two states meet, with the carrier at its band's edge. Tunnelling or a crossing off the line can make a real activation energy far lower, and a repulsive centre's field adds to it. Marcus's is (released − λ)²/4λ, for the mean relaxation energy λ, where the two are within twofold. A capture is inverted if it releases more than the final charge's relaxation energy. Light's energies are vertical ones, between the level and that band's edge. They're given where they lie in the gap and both charges keep the carrier on the defect, and don't show that it glows. A width is at half height, for a Gaussian. It takes one vibration along the line for all those in the cell, and so is narrower than they would give wherever soft and stiff ones both take part. A cross-section is for direct capture by many phonons alone, into one final structure, and is the coefficient over √(3kT/m), with the density-of-states mass. It leaves out capture through excited or hydrogen-like states, other vibrations, Auger capture and light, so a real one can be far larger. The carrier is taken to be in its band, though many oxides trap holes by themselves. A host's atom between the sites, with an empty site beside it, has sometimes just swung aside by about 1 Å, with its bonds whole. A small v is a vacancy.", "notes_with_values_in_HSE06_unless_they_name_another_method": ["Some of these results are doubtful; see the notes after them."], "band_gap_eV": {"HSE06": 1.35, "DD-r²SCAN": 1.35, "HISS": 1.72, "r²SCAN": 0.96}, "level_above_valence_band_eV": {"HSE06": 0.43, "DD-r²SCAN": 0.4, "HISS": 0.57, "r²SCAN": 0.21}, "distance_between_the_minima_u½Å": {"HSE06": 2.48, "DD-r²SCAN": 2.36, "HISS": 2.38, "r²SCAN": 2.28}, "longest_move_of_an_atom_Å": {"HSE06": 0.12, "DD-r²SCAN": 0.12, "HISS": 0.13, "r²SCAN": 0.11}, "part_of_each_relaxation_energy_from_ions_beyond_the_cell_eV": 0.01, "states": [{"charge": 0, "net_spin_μB": 2, "structure_in_HSE06": "One Ga lies on a 4-fold site of As, with 4 Ga at 2.45 to 2.59 Å. One N lies on a 4-fold site of As, with 4 Ga at 2.03 to 2.05 Å. Those two atoms are 3.96 Å apart.", "relaxation_is_a_rough_one_from_an_extended_curve_in": "r²SCAN", "relaxation_energy_eV": {"HSE06": 0.24, "DD-r²SCAN": 0.22, "HISS": 0.27, "r²SCAN": 0.19}, "phonon_energy_meV": {"HSE06": 17, "DD-r²SCAN": 17, "HISS": 18, "r²SCAN": 16}, "Huang_Rhys_factor": {"HSE06": 14.0, "DD-r²SCAN": 13.0, "HISS": 14.0, "r²SCAN": 11.0}}, {"charge": -1, "net_spin_μB": 1, "structure_in_HSE06": "One Ga lies on a 4-fold site of As, with 4 Ga at 2.39 to 2.50 Å. One N lies on a 4-fold site of As, with 4 Ga at 2.02 to 2.06 Å. Those two atoms are 3.96 Å apart.", "relaxation_energy_eV": {"HSE06": 0.28, "DD-r²SCAN": 0.26, "HISS": 0.32, "r²SCAN": 0.23}, "phonon_energy_meV": {"HSE06": 20, "DD-r²SCAN": 21, "HISS": 23, "r²SCAN": 20}, "Huang_Rhys_factor": {"HSE06": 13.0, "DD-r²SCAN": 13.0, "HISS": 14.0, "r²SCAN": 11.0}}], "electron_capture": {"reaction": "Ga_As–N_As(0) + e⁻ → Ga_As–N_As(-1)", "centre": "neutral", "energy_released_eV": {"HSE06": 0.93, "DD-r²SCAN": 0.94, "HISS": 1.15, "r²SCAN": 0.75}, "barrier_rests_on_an_extended_curve_in": "HSE06, DD-r²SCAN, HISS and r²SCAN", "barrier_on_the_curves_eV": {"HSE06": 0.32, "DD-r²SCAN": 0.36, "HISS": 0.43, "r²SCAN": 0.25}, "Marcus's_barrier_eV": {"HSE06": 0.44, "DD-r²SCAN": 0.51, "HISS": 0.61, "r²SCAN": 0.35}, "emitted_light_eV": {"HSE06": 0.65, "DD-r²SCAN": 0.68, "HISS": 0.83, "r²SCAN": 0.52}, "its_width_at_0_K_eV": {"HSE06": 0.17, "DD-r²SCAN": 0.17, "HISS": 0.2, "r²SCAN": 0.16}, "absorbed_light_that_frees_the_carrier_eV": {"HSE06": 1.16, "DD-r²SCAN": 1.16, "HISS": 1.42}, "doubts_on_the_cross_section": "In HSE06 the capture releases over three times its relaxation energy, where one vibration gives far too little, and other routes usually take over.", "direct_multiphonon_cross_section_at_300_K_cm²": {"HSE06": 5.3e-21, "DD-r²SCAN": 1.5e-21, "HISS": 1.3e-22, "r²SCAN": 4.8e-20}, "its_range_among_the_hybrids_in_decades": 1.6, "in_HSE06": {"coupling_eV_per_u½Å": 0.0019, "coupling_taken_at": "Ga_As–N_As(-1)", "Sommerfeld_factor_at_300_K": 1.0, "coefficient_at_300_K_cm³_per_s": 2.5e-13, "cross_section_cm²": {"150 K": 1.3e-23, "450 K": 9.4e-20}, "its_activation_energy_near_300_K_eV": 0.21}}, "hole_capture": {"reaction": "Ga_As–N_As(-1) + h⁺ → Ga_As–N_As(0)", "centre": "attractive", "energy_released_eV": {"HSE06": 0.43, "DD-r²SCAN": 0.4, "HISS": 0.57, "r²SCAN": 0.21}, "barrier_rests_on_an_extended_curve_in": "HSE06, DD-r²SCAN, HISS and r²SCAN", "barrier_on_the_curves_eV": {"HSE06": 0.05, "DD-r²SCAN": 0.05, "HISS": 0.11, "r²SCAN": 0.0}, "Marcus's_barrier_eV": {"HSE06": 0.03, "DD-r²SCAN": 0.03, "HISS": 0.07, "r²SCAN": 0.0}, "emitted_light_eV": {"HSE06": 0.19, "DD-r²SCAN": 0.18, "HISS": 0.3}, "its_width_at_0_K_eV": {"HSE06": 0.15, "DD-r²SCAN": 0.14, "HISS": 0.17}, "absorbed_light_that_frees_the_carrier_eV": {"HSE06": 0.7, "DD-r²SCAN": 0.67, "HISS": 0.89, "r²SCAN": 0.43}, "doubts_on_the_cross_section": "A value over 7.3e-14 cm² passes what s-wave scattering allows at 300 K, so it only shows that the capture is very fast.", "direct_multiphonon_cross_section_at_300_K_cm²": {"HSE06": 4.9e-14, "DD-r²SCAN": 4.5e-14, "HISS": 7e-15, "r²SCAN": 1.5e-13}, "its_range_among_the_hybrids_in_decades": 0.8, "in_HSE06": {"coupling_eV_per_u½Å": 0.022, "coupling_taken_at": "Ga_As–N_As(0)", "Sommerfeld_factor_at_300_K": 4.5, "coefficient_at_300_K_cm³_per_s": 7.5e-07, "cross_section_cm²": {"150 K": 4.3e-14, "450 K": 4.7e-14}, "its_activation_energy_near_300_K_eV": 0.0}}, "agreement_between_methods": {"the_level_lies": {"in the gap's lower half": "HSE06, DD-r²SCAN, HISS and r²SCAN"}, "the_lower_barrier_on_the_curves_is": {"the hole's": "HSE06, DD-r²SCAN, HISS and r²SCAN"}, "the_electron's_capture_is": {"inverted": "HSE06, DD-r²SCAN, HISS and r²SCAN"}, "the_hole's_capture_is": {"inverted": "HSE06, DD-r²SCAN, HISS and r²SCAN"}, "range_of_λ_among_the_hybrids_as_percent_of_its_mean": 20}, "atoms_in_HSE06": {"orbital_that_takes_the_carrier": "By Löwdin's projections at x = 0.5 and one k-point, which can make like atoms differ, it has 24% on Ga1 (mostly p) and 20% on Ga8 (mostly p), and 12% on the half of the atoms that is furthest from the defect.", "bonds_and_near_distances_that_change_most_Å_from_0_to_-1": ["Ga8–Ga1 2.588 → 2.388", "Ga7–Ga1 2.567 → 2.503", "As2–Ga9 2.500 → 2.462", "As3–Ga10 2.463 → 2.428", "Ga8–As4 2.441 → 2.471", "Ga3–As1 2.562 → 2.590"], "columns": "atom | place at x = 0, in Å from the defect's middle | move to x = 1, in Å | moments at x = 0 and 1, in μB | Bader charges likewise", "nearest_atoms": ["Ga1 | -0.04 -1.40 -1.40 | 0.06 -0.06 0.03 | 0.48 0.22 | -0.03 -0.03", "N1 | 0.04 1.40 1.40 | 0.01 -0.01 -0.01 | 0.00 0.00 | -1.56 -1.56", "Ga2 | -1.17 2.55 2.56 | 0.01 -0.02 -0.02 | 0.00 0.00 | 1.04 1.04", "Ga3 | -1.05 0.17 0.18 | 0.03 0.00 -0.07 | 0.05 0.04 | 0.76 0.73", "Ga4 | 1.21 2.54 0.16 | 0.01 -0.01 -0.01 | 0.00 0.00 | 1.03 1.03", "Ga5 | 1.21 0.16 2.54 | 0.02 -0.02 -0.02 | 0.00 0.00 | 1.03 1.03", "Ga6 | -1.33 -2.90 -2.89 | 0.01 0.08 -0.02 | 0.09 0.07 | 0.58 0.56", "Ga7 | 1.49 -0.06 -2.97 | -0.12 -0.01 0.01 | 0.22 0.17 | 0.60 0.59", "Ga8 | 1.49 -2.98 -0.05 | -0.09 0.06 -0.05 | 0.23 0.02 | 0.61 0.53", "As1 | -2.73 -1.41 1.31 | 0.02 0.00 -0.02 | 0.04 0.04 | -0.81 -0.81", "As2 | 2.76 -1.41 1.33 | 0.01 -0.05 0.02 | 0.06 0.01 | -0.80 -0.81", "As3 | -0.01 -4.34 1.33 | 0.04 -0.03 0.03 | 0.06 0.00 | -0.80 -0.82", "As4 | 2.86 -4.36 -1.52 | 0.00 0.00 0.05 | 0.04 0.01 | -0.81 -0.81", "Ga9 | 4.22 -2.88 2.73 | 0.01 0.01 0.01 | 0.02 0.00 | 0.81 0.81", "Ga10 | 1.43 -5.77 2.74 | 0.00 -0.02 0.02 | 0.02 0.00 | 0.81 0.81"]}, "curves_in_HSE06": {"columns": "x | Q in u½Å | the cell's energy in eV above its own minimum, of Ga_As–N_As(0) | of Ga_As–N_As(-1). Brackets mark a point that the curve leaves out, as one charge's electrons are changing their state there or before it, and a dash one that wasn't obtained.", "points": ["-4.01 | -9.95 | 2.528 | –", "-2.82 | -7.00 | 1.370 | –", "-1.77 | -4.40 | 0.578 | –", "-0.81 | -2.02 | 0.129 | (0.627)", "0.00 | 0.00 | 0.000 | 0.262", "0.25 | 0.62 | 0.013 | 0.152", "0.50 | 1.24 | 0.053 | 0.070", "0.75 | 1.86 | 0.122 | 0.018", "1.00 | 2.48 | 0.221 | 0.000", "1.70 | 4.23 | (0.503) | 0.163", "2.33 | 5.78 | – | 0.637", "2.90 | 7.20 | – | 1.441", "3.45 | 8.57 | – | 2.650"]}, "host_crystal": {"primitive_cell_Å": ["2.8340 -2.8341 0.0000", "-2.8340 0.0000 -2.8340", "2.8340 2.8341 0.0000"], "supercell_matrix": [[3, 6, 3], [3, 0, 3], [3, 0, -3]], "nearest_image_Å": 17, "means_over_directions_in_r²SCAN": {"optical_permittivity": 11.67, "static_permittivity": 13.6, "mean_longitudinal_optical_phonon_meV": 36}, "masses_of_one_band_and_valley_in_HSE06": {"electron": {"density_of_states": 0.061, "harmonic_mean": 0.061}, "hole": {"density_of_states": 0.58, "harmonic_mean": 0.13}}}, "notes_on_the_results": {"notes_with_values_in_HSE06_unless_they_name_another_method": ["This Ga_As–N_As(0) lies 0.07 eV above the lowest that was found at that charge, though at one k-point that may only reflect how it's turned. The level between the two charges' lowest states is at 0.50 eV from the valence band's edge.", "In the search for starts Ga_As–N_As(0) had another spin within 0.1 eV, so its spin is undecided.", "In this host bonds that should be equal can come out slightly unequal. "]}, "run_times": ["HSE06 relaxation and search for lower electronic states in our DFT code, 3 runs (216 atoms): 54 to 118 s each on one H100.", "HSE06 in our DFT code: both charges' relaxations, the points of both curves, and the searches for lower electronic states (216 atoms): 576 s on one H100.", "HSE06 relaxation of the perfect supercell, and band edges in the primitive cell, in our DFT code (216 atoms): 14 s on one H200.", "HSE06 electron–phonon couplings with the band edges in our DFT code (216 atoms): 625 s on one H100.", "DD-r²SCAN in our DFT code: both charges' relaxations, the points of both curves, and the searches for lower electronic states (216 atoms): 680 s on one H100.", "DD-r²SCAN relaxation of the perfect supercell, and band edges in the primitive cell, in our DFT code (216 atoms): 17 s on one H100.", "HISS in our DFT code: both charges' relaxations, the points of both curves, and the searches for lower electronic states (216 atoms): 957 s on one H100.", "HISS relaxation of the perfect supercell, and band edges in the primitive cell, in our DFT code (216 atoms): 37 s on one H100.", "r²SCAN in our DFT code: both charges' relaxations, the points of both curves, and the searches for lower electronic states (216 atoms): 4,437 s on 32 vCPUs (Intel Xeon 6975P-C).", "r²SCAN relaxation of the perfect supercell, and band edges in the primitive cell, in our DFT code (216 atoms): 69 s on 32 vCPUs (AMD EPYC 9755)."]}